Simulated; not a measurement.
{"formula": "Nb2Ru3Ga", "space_group": "P4/mmm", "property": "plasma frequency and Fermi velocity", "method": {"name": "r²SCAN", "program": "The DFT code and BoltzTraP2 26.3.1", "known_error": "In our tests on 28 metals, its plasma frequencies missed the measured ones by 13% in the median and were mostly too high, most of all in the magnets Fe and FeSn, at 1.7 and 2.6 times the measured."}, "notes": ["BoltzTraP2 interpolated the bands from 1320 irreducible k-points. The sums over the Fermi surface are at 300 K, without spin–orbit coupling. The plasma frequency is Drude's, unscreened. All electrons are taken to have one mean free path λ, which isn't calculated. Correlations that make electrons heavier are left out.", "These are the figures of the magnetic order that is given, and can change much with that order."], "caution": "The crystal's structure or ground state is in some doubt; see the notes after the results.", "structure": {"cell": {"a": 3.13, "c": 9.204}, "sites": [["Nb", "2g", 0, 0, 0.1746], ["Ru", "1c", 0.5, 0.5, 0], ["Ru", "2h", 0.5, 0.5, 0.34], ["Ga", "1b", 0, 0, 0.5]], "relaxed_in": "r²SCAN", "starting_structure": "a calculated one from the Alexandria database"}, "values": {"plasma_frequency_eV": 3.9, "rms_fermi_velocity_1e5_m_per_s": 3.49, "resistivity_times_mean_free_path_1e-16_ohm_m2": 13.1, "lowest_plasma_frequency_eV": 1.42, "highest_plasma_frequency_eV": 4.68, "resistivity_times_mean_free_path_along_best_axis_1e-16_ohm_m2": 9.32, "resistivity_times_mean_free_path_along_worst_axis_1e-16_ohm_m2": 69.9, "spin_polarisation_of_current_percent": -9}, "ground_state": {"method": "r²SCAN", "program": "dft", "energy_above_hull_meV_per_atom": 100, "magnetic_order": "ferromagnetic", "kind_of_order_is_decided_in_this_method": false}, "notes_on_the_results": {"notes": ["The plasma frequency is 4.68 eV in the ab plane and 1.42 along c, with a root mean square of 3.90.", "The resistivity times λ is 9.32 × 10⁻¹⁶ Ω m² in the ab plane and 69.9 along c, with a harmonic mean of 13.1.", "The mean plasma frequency is 2.63 eV for the majority spin and 2.89 eV for the minority spin, which add in squares. In these sums the two spins have 0.46 and 0.26 states per eV and atom, with root-mean-square velocities of 2.95 and 4.28 × 10⁵ m/s. With one relaxation time, the current's spin polarisation is 9%, in favour of the minority spin.", "The remaining notes are on the crystal's structure and ground state.", "The magnetic order is undecided, since the lowest states are too close to rank with confidence. DFT often gives a metal weak moments that the real one lacks, so this one's may not be real."]}, "run_times": {"this_property": ["r²SCAN single point with band energies (6 atoms, 968 k-points, bands at 98 k-points, spin-polarised): 39 s on 4 vCPUs (Intel Xeon).", "r²SCAN single point with band energies, 7 runs (6 atoms, 968 k-points, spin-polarised): from 10 s (bands at 320 k-points) to 25 s (bands at 528 k-points) on 16 vCPUs, summing to 2.2 min.", "BoltzTraP2, band interpolation and Boltzmann transport, 4 runs (6 atoms): from 8 s (16 bands, 98 irreducible k-points) to 18 s (17 bands, 1,320 irreducible k-points) on 4 vCPUs (Intel Xeon), summing to 46 s.", "Together these used 40 vCPU-minutes."]}}